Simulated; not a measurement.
{"formula": "BaTe4O9", "space_group": "C2/c", "property": "point defect", "of": {"defect": "K on Ba's site"}, "method": {"name": "r²SCAN supercell at one k-point, searched from several starting structures in PBEsol, corrected for its size, and set against HSE06's band edges", "program": "VASP 6.6.1, with our DFT code for the band edges and the permittivity, and pydefect 0.10.1 for the correction", "known_error": "Twenty-four acceptors' levels were 0.26 eV from measured ones on average, and mostly too deep; formation energies were 0.5 eV off for Schottky and Frenkel pairs, nearly all in halides, and a like calculation of neutral oxygen vacancies was 0.8 eV off."}, "notes": ["Charges from +1 to −1 were calculated, in a supercell of 112 atoms whose images lie 9.1 Å apart. There, at one mean-value k-point, away from Γ, VASP relaxed ten defect structures with PBEsol, and then, with r²SCAN, the best at each charge that the defect held. A relaxation stops, often at its first step in the second functional, once it is predicted to gain under 4 meV more in the first or 8 meV in the second, and that gain is counted. One that runs out of steps may have up to 50 meV left. The size correction (after Kumagai and Oba) uses a static permittivity of 10 to 32 by axis.", "This K has no valence electron left to give once the defect's charge is −1, so at +1 the further holes are on the host's atoms. Only the nearest neighbours are listed, so longer bonds may be left out. HSE06 often makes so wide a gap too narrow, by a few tenths of an eV or, in the widest, by over 2 eV, so levels may lie further from one edge or both than is given, and one just inside the true gap may be missed. The edges' error also passes into the formation energies of charged states, and of those with a shallow or localised carrier.", "The remaining notes are on the crystal's structure and ground state.", "The gap in r²SCAN is typically 20 to 30% too narrow, by our tests."], "caution": "Some of these results are doubtful; see the notes after them.", "values": {"host_band_gap_eV": 4.3, "stable_charges": [-1], "further_charges_may_be_stable": true, "transition_levels": [], "formation_energy_with_fermi_level_at_valence_band_top_eV": {"-1": 2.0}, "formation_energy_with_fermi_level_in_mid_gap_eV": -0.15, "growth_for_these_energies": {"favours_the_defect": "most", "chemical_potentials_from_elements_at_0_K_eV": {"K": -3.09, "Ba": -6.58}, "in_equilibrium_with": ["O₂ gas at 1000 K and 1 bar", "solid TeO₂ from the Materials Project", "solid K₂Te₄O₉ from the Materials Project"]}}, "structure": {"cell": {"a": 19.693, "b": 4.55, "c": 23.294, "beta": 113.13}, "sites": [["Ba", "8f", 0.2089, 0.2174, 0.1596], ["Te", "8f", 0.0398, 0.323, 0.6528], ["Te", "8f", 0.0831, 0.348, 0.5086], ["Te", "8f", 0.1129, 0.1727, 0.2813], ["Te", "8f", 0.197, 0.0159, 0.4498], ["O", "8f", 0.0064, 0.4975, 0.0566], ["O", "8f", 0.0602, 0.2833, 0.1822], ["O", "8f", 0.0906, 0.2145, 0.746], ["O", "8f", 0.1128, 0.2611, 0.4349], ["O", "8f", 0.1261, 0.2633, 0.6412], ["O", "8f", 0.1361, 0.311, 0.0321], ["O", "8f", 0.1672, 0.0651, 0.8607], ["O", "8f", 0.203, 0.2355, 0.2763], ["O", "8f", 0.2383, 0.1782, 0.551]], "relaxed_in": "r²SCAN", "starting_structure": "a measured one from the Crystallography Open Database"}, "ground_state": {"method": "r²SCAN", "program": "our DFT code", "energy_above_hull_meV_per_atom": 0, "magnetic_order": "none"}, "notes_on_the_results": {"notes": ["Aligned by the mean electrostatic potential, HSE06's valence-band top lies 0.51 eV below r²SCAN's, and its conduction-band bottom 0.27 eV above r²SCAN's, whose gap is 3.52 eV with the supercell's settings. These values leave out spin–orbit coupling, which narrows the ground state's gap by 0.07 eV. Unless it is said below, a deep level stays put while those edges move, so its depth changes by that edge's shift.", "At a charge of −1, it has 8 O at 2.70 to 3.23 Å, where Ba had 8 O at 2.66 to 3.19 Å. At a charge of +1, it has 7 O at 2.74 to 3.16 Å, where Ba had 8 O at 2.66 to 3.19 Å (of which 1 O is now 3.90 Å away), and one O atom has moved 1.1 Å away from the defect's site.", "The following capture's numbers are only for information, and aren't settled, since the energy of one of its two charges isn't. At a charge of 0 the defect can capture an electron from the conduction-band bottom, which frees 3.58 eV. The atoms then move, by 6.0 amu^½ Å in mass-weighted distance, and give 1.02 eV to phonons, so the emission peaks at 2.55 eV. Of that relaxation, 0.13 eV is the correction for the cell's size, mostly for the ions' polarisation beyond it. The motion and its forces are only those within the cell. By the forces that set off that motion, the phonons' mean energy is 60 meV, and so the Huang–Rhys factor is 17. That makes the band 0.59 eV wide at half its height in the cold, and 0.64 eV at 300 K. The two states' parabolas cross 1.6 eV up, which is the classical barrier to capture without light. Any error in HSE06's gap passes into these energies. This capture is at the level (0/−1), 0.72 eV above the valence-band top and 3.58 eV below the conduction-band bottom. That isn't among the levels above, since the state at a charge of 0 misses being stable by 0.12 eV where it comes nearest. In that state the hole traps itself. 27% of its orbital is on one Te, with 47% in all on four O nearby. The Te's 4 bonds to O, of 1.90 to 2.23 Å, shorten by between 0.01 and 0.09 Å. At one O, the angle between its two bonds closes from 110° to 96°. Of the atoms that hold it, two O close from 4.25 to 3.59 Å. Another bond of 2.30 Å, between one O and one Te, shortens by 0.16 Å.", "At a charge of +1, but for the move of the valence-band top to HSE06's, holes are bound hardly more deeply than in the perfect crystal, if at all, and may lie on the host. So that charge isn't counted. Whether a charge more positive than −1 is stable isn't known, since that turns on an energy that this method can't give.", "These numbers aren't settled, and are only for information. With the Fermi level at the valence-band top, the formation energy came out at 0.31 eV at a charge of +1 and 1.27 eV at 0. Counted from the valence-band top, the runs put the level (+1/−1) at 0.85 eV.", "O₂ is taken as no richer than at 1000 K and 1 bar, and all else is at 0 K. With the Fermi level less than 2.30 eV below the conduction-band bottom its energy is below zero, so it would form until it had pushed the Fermi level back."]}, "run_times": {"this_property": ["Our DFT code, HSE06 single point with band energies (56 atoms, 12 k-points, bands at 3 k-points): 13 min on 32 vCPUs (AMD EPYC).", "Our DFT code, r²SCAN single point with band energies (56 atoms, 40 k-points, bands at 4 k-points): 27 s on 16 vCPUs (AMD EPYC).", "Our DFT code, r²SCAN DFPT Γ-point phonons, permittivity and Born charges with their ground state (56 atoms, 12 k-points, further k-points of its own for the field's response): 5.2 min on 16 vCPUs (AMD EPYC).", "pydefect, finite-size charge corrections, 21 runs: 2 to 4 s each on 4 vCPUs (Intel Xeon), summing to 54 s.", "Its runs, timed or not, include those on the perfect crystal, and any on an element, but not those behind its hull of competing phases."]}}